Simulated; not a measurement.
{"material": "amorphous Al₅₆Ca₂₃La₂₁ oxide", "family": "silicate glasses and oxynitrides", "design": {"base": "Al", "second": "La", "second_percent": 21, "third": "Ca", "third_percent": 23, "fourth": null, "fourth_percent": 0, "nitrogen": 0}, "nominal_atomic_percent": {"Al": 23.48, "Ca": 9.64, "La": 8.81, "O": 58.07}, "method": "One cell of this glass, which learned potentials quenched from the melt and DFT then relaxed. One cell's values scatter about the glass's. Springs kept the hot anions from pairing. So fast a quench leaves more disorder than a real glass has, and the composition may really crystallise or unmix. VASP then calculated the cells in r²SCAN+rVV10 at one k-point, without spin. A cell counts as relaxed if no force is over 0.15 eV/Å. A learned potential proposes how the ions follow a strain or a field, and directions in which it slides are pinned. That can leave one cell's modulus a fifth too high. The moduli are Voigt's averages, an upper bound. Neighbours are counted within 1.32 times the cation's usual distance to its three nearest anions, and their means are over the cations. The mean bond length averages each kind of bond's median. The formation energy is from the elements' crystals and molecules, whose runs had their own cutoff and k-meshes, with no correction. The electrons' responses are plain r²SCAN's. The spectrum is of independent electrons on a finer mesh, with the empty bands raised by HSE06's shift. Tauc's line is fitted where α is 30,000 to 200,000 per cm, and no gap is given where it ends well below the cells' lowest transitions. The index is at 633 nm, from ε∞ in a finite field, with that spectrum's dispersion.", "check_against_measurements": {"summary": "Against measurements on dense films and bulk glasses of oxides and oxynitrides, this method's mean error, and its root-mean-square error in a change, were: density 1% low and 5% (45 cases); Young's modulus 18% low and 21% (29 cases); index 1% high and 3% (34 cases); dielectric constant κ 3% low and 37% (76 cases); Tauc gap 13% low and 23% (31 cases, and 1 with no value). Over amorphous materials of all sorts, they were 1% high and 2% for 50 bond lengths, and 1% high and 13% for 53 coordination numbers. No formation energy or thermal conductivity was compared.", "properties": {"density": {"bar": "met", "least_change_taken_as_resolved": "12%"}, "Young's modulus": {"bar": "missed, with an error in a change of 21% (23% among films), against a bar of 11% and 64% for predicting no change", "least_change_taken_as_resolved": "26%"}, "refractive index": {"bar": "missed, with an error in a change of 4.1% among films, against a bar of 3.5% and 19% for predicting no change", "least_change_taken_as_resolved": "7%"}, "dielectric constant κ": {"bar": "missed, with an error in a change of 37% (45% among films), against a bar of 15% and 90% for predicting no change", "least_change_taken_as_resolved": "45%"}, "Tauc gap": {"bar": "missed, with an error in a change of 23%, against a bar of 9% and 39% for predicting no change", "least_change_taken_as_resolved": "26%"}, "mean bond length": {"bar": "missed, with an error in a change of 2.7% among films, against a bar of 2% and 22% for predicting no change", "least_change_taken_as_resolved": "4%"}, "mean coordination number": {"bar": "missed, with an error in a change of 13% (15% among films), against a bar of 10% and 69% for predicting no change", "least_change_taken_as_resolved": "17%"}}}, "atoms_in_the_cell": {"Al": 24, "Ca": 10, "La": 8, "O": 58}, "density_g_per_cm3": 3.592, "youngs_modulus_gpa": 80.428, "mean_coordination": 4.881, "mean_bond_length_angstrom": 2.118, "formation_energy_ev_per_atom": -3.346, "static_dielectric_constant": 12.021, "refractive_index": 1.738, "tauc_gap_ev": 5.64, "bulk_modulus_gpa": 64.075, "shear_modulus_gpa": 31.154, "electronic_dielectric_constant": 2.96, "hse06_gap_between_levels_at_gamma_ev": 5.07, "failures": [], "structure_from_the_learned_potential": {"cubic_cell_side_angstrom": 11.266, "positions_angstrom": {"Al": [[0.691, 3.871, 6.769], [2.522, 8.872, 3.281], [4.826, 3.567, 10.981], [9.66, 1.614, 2.528], [10.312, 3.579, 0.496], [4.689, 6.901, 8.654], [9.649, 3.628, 4.875], [7.428, 11.061, 1.851], [3.111, 4.433, 8.509], [0.062, 9.201, 10.0], [5.239, 4.679, 5.578], [9.411, 3.947, 8.713], [7.576, 6.223, 7.353], [5.695, 11.152, 6.651], [8.558, 1.683, 7.306], [9.713, 6.924, 4.121], [1.811, 4.344, 0.132], [1.178, 2.806, 3.651], [2.492, 6.271, 6.304], [0.678, 8.69, 5.484], [11.201, 11.106, 7.692], [7.169, 7.938, 2.39], [1.024, 6.072, 2.504], [6.628, 8.65, 7.811]], "Ca": [[8.818, 9.474, 5.673], [3.178, 1.685, 6.126], [0.339, 10.583, 2.142], [10.568, 7.177, 7.723], [5.748, 2.427, 8.293], [6.398, 6.371, 10.912], [8.774, 10.438, 9.72], [4.093, 0.168, 3.152], [1.083, 2.174, 9.313], [7.522, 2.324, 11.081]], "La": [[2.578, 8.188, 0.141], [10.148, 6.814, 0.345], [6.649, 2.006, 4.62], [7.746, 4.862, 2.537], [3.972, 5.075, 2.763], [2.72, 9.708, 7.939], [5.364, 7.911, 4.981], [5.298, 10.851, 10.424]], "O": [[8.207, 2.584, 8.817], [0.907, 5.598, 6.639], [6.989, 1.034, 6.905], [2.715, 2.045, 3.959], [2.179, 7.953, 6.022], [0.228, 8.985, 0.468], [8.208, 7.88, 3.842], [4.832, 8.308, 7.582], [2.632, 9.933, 1.871], [1.316, 8.251, 9.242], [6.55, 9.671, 6.256], [9.539, 0.253, 7.337], [6.419, 5.824, 6.117], [6.633, 9.505, 1.982], [8.993, 5.391, 7.846], [4.39, 7.111, 10.355], [1.213, 5.915, 0.72], [6.275, 0.961, 2.552], [3.797, 5.701, 5.173], [0.15, 9.583, 6.889], [3.947, 9.306, 4.156], [2.307, 3.369, 7.334], [7.962, 6.969, 1.142], [3.438, 6.005, 7.798], [10.843, 6.986, 2.784], [5.819, 6.809, 2.794], [6.805, 9.714, 9.138], [4.604, 0.204, 7.986], [9.666, 4.448, 10.359], [1.481, 0.629, 7.515], [9.383, 2.169, 0.896], [5.042, 3.178, 6.369], [8.121, 7.891, 7.123], [0.138, 3.285, 5.149], [0.101, 1.616, 2.887], [11.121, 10.874, 9.471], [3.265, 9.977, 10.118], [1.889, 4.37, 9.687], [5.778, 4.134, 3.938], [1.012, 9.471, 3.986], [6.473, 6.682, 8.687], [9.853, 4.803, 1.643], [5.308, 1.927, 10.553], [10.839, 3.219, 7.978], [2.453, 7.151, 2.771], [9.227, 5.284, 4.489], [8.814, 2.797, 3.523], [0.673, 3.027, 0.25], [7.543, 0.088, 0.095], [8.664, 2.894, 6.086], [6.242, 4.276, 0.558], [9.039, 11.235, 2.648], [10.456, 7.765, 5.441], [4.938, 0.499, 5.21], [1.542, 4.485, 3.053], [3.443, 3.963, 0.721], [9.823, 8.343, 9.668], [4.655, 4.182, 9.321]]}}, "structure_relaxed_by_dft": {"cubic_cell_side_angstrom": 11.259, "positions_angstrom": {"Al": [[0.702, 3.865, 6.767], [2.541, 8.844, 3.297], [4.823, 3.557, 10.974], [9.638, 1.604, 2.552], [10.302, 3.573, 0.505], [4.687, 6.909, 8.645], [9.638, 3.641, 4.884], [7.391, 11.059, 1.866], [3.125, 4.435, 8.499], [0.054, 9.203, 9.987], [5.224, 4.68, 5.576], [9.419, 3.931, 8.714], [7.584, 6.208, 7.343], [5.7, 11.13, 6.642], [8.551, 1.677, 7.288], [9.693, 6.937, 4.115], [1.805, 4.341, 0.128], [1.173, 2.798, 3.653], [2.494, 6.274, 6.295], [0.676, 8.694, 5.482], [11.194, 11.114, 7.673], [7.145, 7.932, 2.361], [1.006, 6.058, 2.502], [6.636, 8.632, 7.809]], "Ca": [[8.832, 9.494, 5.699], [3.181, 1.669, 6.124], [0.399, 10.581, 2.139], [10.567, 7.17, 7.714], [5.745, 2.414, 8.279], [6.393, 6.335, 10.892], [8.766, 10.439, 9.721], [4.088, 0.159, 3.158], [1.109, 2.164, 9.312], [7.509, 2.309, 11.078]], "La": [[2.562, 8.182, 0.144], [10.131, 6.822, 0.332], [6.626, 2.017, 4.614], [7.745, 4.861, 2.535], [3.966, 5.073, 2.751], [2.711, 9.712, 7.938], [5.419, 7.904, 4.967], [5.293, 10.833, 10.415]], "O": [[8.22, 2.558, 8.818], [0.912, 5.595, 6.638], [6.983, 1.031, 6.886], [2.709, 2.032, 3.959], [2.173, 7.956, 6.027], [0.221, 8.996, 0.465], [8.174, 7.867, 3.823], [4.83, 8.319, 7.579], [2.654, 9.903, 1.878], [1.312, 8.237, 9.247], [6.567, 9.656, 6.25], [9.533, 0.243, 7.289], [6.407, 5.819, 6.125], [6.592, 9.504, 1.981], [8.995, 5.373, 7.846], [4.395, 7.132, 10.352], [1.21, 5.915, 0.716], [6.241, 0.98, 2.536], [3.793, 5.702, 5.164], [0.157, 9.578, 6.897], [3.966, 9.282, 4.173], [2.323, 3.368, 7.326], [7.95, 6.975, 1.114], [3.447, 6.006, 7.784], [10.831, 7.001, 2.782], [5.802, 6.793, 2.759], [6.816, 9.723, 9.118], [4.594, 0.197, 7.968], [9.658, 4.442, 10.359], [1.494, 0.627, 7.512], [9.356, 2.176, 0.923], [5.039, 3.173, 6.363], [8.127, 7.875, 7.108], [0.133, 3.282, 5.149], [0.089, 1.607, 2.896], [11.105, 10.873, 9.449], [3.251, 9.986, 10.126], [1.905, 4.358, 9.677], [5.773, 4.143, 3.937], [1.038, 9.478, 3.993], [6.476, 6.701, 8.673], [9.867, 4.81, 1.649], [5.3, 1.921, 10.535], [10.851, 3.209, 7.983], [2.447, 7.132, 2.77], [9.219, 5.296, 4.496], [8.802, 2.808, 3.533], [0.669, 3.023, 0.247], [7.533, 0.078, 0.109], [8.648, 2.905, 6.092], [6.237, 4.258, 0.567], [8.973, 11.239, 2.706], [10.437, 7.787, 5.431], [4.94, 0.486, 5.202], [1.532, 4.471, 3.046], [3.44, 3.966, 0.712], [9.811, 8.337, 9.659], [4.672, 4.189, 9.316]]}}, "run_times": ["melt and quench on the learned potential PET-MAD-S 1.6 (with VASP's single points, to correct its pressure), 6 runs (98 to 100 atoms): 5,790 to 6,919 s each on 4 vCPUs (AMD EPYC).", "r²SCAN+rVV10 relaxation in VASP, 6 runs (98 to 100 atoms): 351 to 1,013 s each on 16 vCPUs (AMD EPYC, Intel Xeon).", "r²SCAN response to a field in VASP, 4 runs (98 to 100 atoms): 1,878 to 2,423 s each on 16 vCPUs (AMD EPYC, Intel Xeon).", "r²SCAN+rVV10 force constants in VASP, 4 runs (98 to 100 atoms): 432 to 1,011 s each on 16 vCPUs (AMD EPYC).", "r²SCAN+rVV10 elastic constants in VASP, 6 runs (98 to 100 atoms): 1,017 to 1,258 s each on 16 vCPUs (AMD EPYC, Intel Xeon).", "HSE06 levels in VASP, 4 runs (98 to 100 atoms): 153 to 319 s each on 16 vCPUs (Intel Xeon).", "r²SCAN optical spectrum in VASP, 4 runs (98 to 100 atoms): 769 to 1,324 s each on 16 vCPUs (AMD EPYC)."]}